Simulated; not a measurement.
{"step": "Ti(N(CH3)2)2Cl2* → Ti(N(CH3)2)Cl2* + N(CH3)2*", "covered_by": "Al*, 24 in the cell, or 17.5 a nm²", "face": "γ-TiAl(110)", "about": "Part of a network of reactions for the thermal atomic layer deposition of TiAl on itself. The slab was cut from the crystal at rev-vdW-DF2's lattice (a = 2.808, c = 4.064 Å), and is 8.4 Å thick, with its lowest 57% of atoms held and Al outermost. Its indices are those of the usual four-atom cell, whose a is √2 times that one. In rev-vdW-DF2 it had the lowest surface energy, by only 1 to 3%, of 8 endings of 5 low-index faces that aren't polar, each in its smallest cell, at chemical potentials midway between those of the film's equilibria with its two neighbouring solids. In rev-vdW-DF2's tests of this slab with Cl, CO and an adatom, a finer k-mesh than the energies' moved an energy of adsorption by up to 0.02 eV (1.3%), a wider cell (where the site was the same) by 0.02 eV (1.4%), and more held layers by 0.09 eV (6.0%), where the percentages are of those energies' mean size. The film is taken to be this form of the crystal, though it may grow in another, or be amorphous. The clean slab has no moment in rev-vdW-DF2, but r²SCAN+rVV10 has a magnetic state that is 5 meV an atom lower, which isn't used.", "method": "Plane-wave PAW DFT in our DFT code. rev-vdW-DF2 made the structures and vibrations, from starts that learned potentials proposed, and r²SCAN+rVV10, optB88-vdW and RPBE are single points on those structures. optB88-vdW is close kin to rev-vdW-DF2, so their agreement shows little. RPBE has no dispersion, so it binds large fragments too weakly, to the slab and to each other. A star marks what is adsorbed. Energies are electronic, with no zero-point energy unless they say so. PET-MAD ran with D3 dispersion. The slab is Al48Ti36, with its lowest 48 atoms held, in a cell of 1.37 nm² by 27.5 Å, with a dipole correction. Its k-mesh is 2×2 shifted for structures and 3×3 for energies, which are extrapolated from a Gaussian smearing of 0.2 eV. Each energy had a search for lower electronic states. rev-vdW-DF2's also tested for a magnet, and the other methods have spin only where it found one. In a bond or a structure the slab's atoms are marked (s) and the layer's (l), and z is from the slab's highest atom under the layer alone. Atoms count as bonded within 1.22 times the sum of their covalent radii plus 0.1 Å, and hollows of different stacking aren't told apart. Wavenumbers are with the slab held still, so by the reduced mass the stretch of a bond to one of its atoms is too low, by up to about half where that atom is much the lighter. The layer is held still too, so the stretch of a heavy atom's bond to one of its light atoms can be several times too low. The layer serves as the surface. Its atoms stay near their places in the lowest arrangement found in which all touch the slab, and none of the slab's moves by over about 1.8 Å. Each energy is taken against that layer alone. Whatever the equation names is added to the whole layer. Whether such a layer would form, or last at a process's temperature, isn't tested here. Each reactant and product is at its lowest found, in a cell of its own with the whole layer.", "the_layer_alone_in_rev-vdW-DF2": {"copies_by_their_bonds": {"Al to 4 Al and 1 Ti": 12, "Al to 1 Al": 12}, "contacts_of_bonding_length_between_copies": {"Al–Al": 72}}, "search": "The learned potential PET-MAD began 18 scans and 40 guesses with the bonds half made, and refined the lowest. DFT tried 3 of its lowest paths, and a lower one may exist. Moves between sites are taken to be faster than the step.", "known_errors": ["Against 15 barriers of small molecules on Ru, Rh, Ir and NiAl, derived from measurements (three are those of functionals that match molecular beams, one of them RPBE), the mean absolute error was 0.41 eV (46% of the mean size) in rev-vdW-DF2, 0.50 (55%) in r²SCAN+rVV10, 0.35 (39%) in optB88-vdW and 0.16 (18%) in RPBE. On average rev-vdW-DF2 put the 7 from the gas 0.56 eV (77%) too low, the 5 splittings on the surface 0.29 eV (31%) too low and the 3 recombinations 0.28 eV (22%) too high. In rev-vdW-DF2, 29 differences between them of over 0.2 eV (0.87 on average) were 58% off, and 86% had the right sign. So rev-vdW-DF2 missed our pass mark (0.2 eV and 25%, with differences under 50% off and 85% right in sign). RPBE met it. Trends between faces are barely tested. No measured case had a halogen, a precursor or a large ligand, or was on Mo or a silicide.", "In all 26 whole reactions that were checked against tabulated enthalpies (of metal halides, carbonyls and RuO₄), all four methods put the way from the gaseous precursor to the film too far uphill, by a mean 1.6 to 1.9 eV a molecule (47% to 57% of the mean size). Their spread doesn't show this error, and how it's shared among the steps is unknown.", "That check is of clean faces. Among spectators only two values were checked, water's binding among O on Ru and CO's barrier to burning among O on Rh (with 0.44 of a layer, against the measured 0.5), and the mean absolute error was 0.18 eV (20% of the mean size) in rev-vdW-DF2, 0.33 (37%) in r²SCAN+rVV10, 0.18 (21%) in optB88-vdW and 0.27 (30%) in RPBE. These are too few for a pass.", "A lower arrangement may exist. A fragment that is no step's reactant has seldom had such a start.", "Of 161 random states and tops on covered faces, a search twice as long from another seed found one lower by over 0.1 eV for 29 (18%), by 1.12 eV at most, and only a higher one for 25. It found one for 1 of the 2 that had none.", "In 14 random cases with no spin in the narrower cells, VASP's r²SCAN+rVV10 gave the saddles' heights over their two ends within 0.008 eV of this program's on average (1.0% of their mean size), and 0.04 eV at worst."], "outcome": "The top is a saddle that was converged on DFT's forces, with a negative curvature along its mode. DFT relaxations from its two sides gave the structures before and after it. Those could stop at 0.05 eV/Å, so either may be a shelf and no true minimum.", "top_above_the_reactants_eV": {"covered": {"rev-vdW-DF2": 0.43, "r²SCAN+rVV10": 0.49, "optB88-vdW": 0.39, "RPBE": 0.25, "range": "0.24 eV, 62% of their mean size (0.10 eV without RPBE)"}, "clean": {"rev-vdW-DF2": 0.67, "r²SCAN+rVV10": 0.75, "optB88-vdW": 0.68, "RPBE": 0.57}}, "top_above_the_free_molecule_eV": {"covered": {"rev-vdW-DF2": -1.16, "r²SCAN+rVV10": -1.37, "optB88-vdW": -1.25, "RPBE": 0.71, "range": "2.08 eV, 185% of their mean size (0.21 eV without RPBE)", "signs": "differ, but only by RPBE's"}, "clean": {"rev-vdW-DF2": -1.66, "r²SCAN+rVV10": -1.75, "optB88-vdW": -1.73, "RPBE": 0.13}}, "rise_of_the_top_from_the_clean_face_eV": {"rev-vdW-DF2": 0.5, "r²SCAN+rVV10": 0.38, "optB88-vdW": 0.48, "RPBE": 0.58, "range": "0.20 eV, 41% of their mean size (0.12 eV without RPBE)", "signs": "agree"}, "rates": {"about": "By transition-state theory, at kT/h over the highest in free energy of the top and the two sides, with no tunnelling, diffusion or count of equivalent paths. Where two fragments meet, a constant is per site, and is to be multiplied by both coverages. The adsorbate's atoms vibrate harmonically on a rigid slab, with imaginary modes and those under 50 cm⁻¹ raised to that, which understates the entropy of what is loosely bound. They leave out the layer's own vibrations and the entropy of its arrangements. The products apart have no energy here, so no rise to them is counted.", "°C": [200, 300, 400], "forward": {"rev-vdW-DF2_zero_point_change_to_the_top_eV": -0.05, "rev-vdW-DF2_prefactor_over_the_top_at_300_°C_per_s": "3.9e+13", "log10_rate_constant_per_s": {"rev-vdW-DF2": [9.5, 10.3, 10.8], "r²SCAN+rVV10": [8.8, 9.7, 10.3], "optB88-vdW": [9.9, 10.6, 11.1], "RPBE": [11.5, 11.9, 12.2], "range": [2.7, 2.2, 1.9], "range_without_RPBE": [1.1, 0.9, 0.8]}}, "from_the_gas": {"about": "Of an ideal gas that is trapped at every collision, and then either leaves or takes this step, on 15 sites a nm².", "collisions_per_site_and_s_at_10_Pa": [5600.0, 5100.0, 4700.0], "log10_chance_per_collision": {"rev-vdW-DF2": [0.0, 0.0, -0.1], "r²SCAN+rVV10": [0.0, 0.0, 0.0], "optB88-vdW": [0.0, 0.0, 0.0], "RPBE": [-16.0, -14.5, -13.4], "range": [16.0, 14.5, 13.4], "range_without_RPBE": [0.0, 0.0, 0.1]}}}, "in_rev-vdW-DF2": {"apart": {"Ti(N(CH3)2)2Cl2*": "Ti to 5 Al; N to 1 Al (×2); Cl to 1 Al (×2)", "N(CH3)2*": "N to 2 Al"}, "along_the_path": {"before": {"eV_against_the_top_on_the_structures_mesh": -0.44, "parting_Ti1–N6_Å": 2.25, "bonded": "Ti to 5 Al; N to 1 Al (×2); Cl to 1 Al"}, "top": {"eV_against_the_top_on_the_structures_mesh": 0.0, "parting_Ti1–N6_Å": 3.11, "bonded": "Ti to 5 Al; N to 1 Al (×2); Cl to 1 Al"}, "after": {"eV_against_the_top_on_the_structures_mesh": -0.56, "parting_Ti1–N6_Å": 3.95, "bonded": "Ti to 5 Al; N to 2 Al; N to 1 Al; Cl to 1 Al"}}, "at_the_top": {"bonds_to_the_slab_Å": {"Ti1–Al(l)": [2.76, 2.89, 2.91, 2.99, 3.15], "N6–Al(l)": [1.88], "N15–Al(l)": [1.94], "Cl21–Al(l)": [2.29]}, "own_bonds_Å": {"C2–N6": 1.47, "N6–C7": 1.47, "Ti1–N15": 2.14, "C11–N15": 1.48, "N15–C16": 1.48, "Ti1–Cl20": 2.27, "Ti1–Cl21": 2.52}, "bader_charge_e": -1.55, "bader_charges_e": {"Ti1": 1.39, "C2": 0.29, "N6": -1.41, "C7": 0.31, "C11": 0.28, "N15": -1.37, "C16": 0.29, "Cl20": -0.6, "Cl21": -0.8}, "work_function_eV": {"the_layer_alone": 4.44, "with_it": 4.25}, "moment_of_the_cell_μB": 0.65, "wavenumbers_cm-1": "144i 43 65 69 75 89 109 136 148 169 183 198 202 207 213 234 260 262 270 283 295 304 311 372 447 484 486 882 914 1006 1025 1063 1067 1084 1109 1109 1119 1198 1215 1379 1384 1400 1402 1406 1415 1416 1428 1432 1436 1445 1456 2848 2880 2886 2888 2931 2941 2949 2969 2976 2978 3002 3007", "structure_Å": "Ti1 0.00 0.00 4.45; C2 1.30 3.28 5.20; H3 0.99 2.92 6.20; H4 1.86 4.23 5.35; H5 0.38 3.49 4.63; N6 2.12 2.28 4.52; C7 3.29 1.96 5.35; H8 3.91 2.86 5.53; H9 2.97 1.56 6.33; H10 3.93 1.21 4.86; C11 -2.73 -1.06 5.49; H12 -2.52 -0.82 6.54; H13 -3.15 -0.17 5.01; H14 -3.49 -1.87 5.45; N15 -1.49 -1.49 4.80; C16 -0.94 -2.65 5.54; H17 -0.08 -3.09 5.01; H18 -1.71 -3.44 5.65; H19 -0.61 -2.34 6.54; Cl20 -0.37 0.86 6.51; Cl21 2.08 -1.25 5.13; Al(l) 0.17 -0.12 1.55; Al(l) -1.74 1.46 2.88; Al(l) 2.04 1.47 2.82; Al(l) -1.78 -1.66 2.89; Al(l) 2.22 -1.57 2.87"}}, "notes": ["In RPBE the reactant lies above the free molecule at this structure, so barriers and rates from that state mean little there."], "doubts": ["Some of these results are doubtful; see the notes after them."], "notes_on_the_results": {"doubts": ["Ti(N(CH3)2)2Cl2* has a moment, but r²SCAN+rVV10 would make the whole slab a magnet. So that method ran without spin, and its energy includes rev-vdW-DF2's change with spin, of -0.00 eV.", "The top has a moment, but r²SCAN+rVV10 would make the whole slab a magnet. So that method ran without spin, and its energy includes rev-vdW-DF2's change with spin, of -0.02 eV."]}, "run_times": ["a search for a fragment's layers with the learned potential PET-MAD (114 atoms): 3,559 s on 16 vCPUs (AMD EPYC).", "anneals by molecular dynamics, and relaxations with a learned potential, and not DFT (108 atoms): 106 s on one shared H100.", "relaxations with a learned potential, and not DFT (108 atoms): 1 s on one shared H100.", "rev-vdW-DF2 relaxation of a slab in our DFT code, 2 runs (108 atoms): 40 to 158 s each on 16 vCPUs (AMD EPYC, Intel Xeon).", "rev-vdW-DF2 single point on a slab in our DFT code, with a search for lower electronic states, 4 runs (108 to 129 atoms): 56 to 735 s each on 16 vCPUs (Intel Xeon).", "a search for a fragment's poses with the learned potential PET-MAD (129 atoms): 2,291 s on 16 vCPUs (Intel Xeon).", "a search for a step's saddles with the learned potential PET-MAD (129 atoms): 3,320 s on 16 vCPUs (Intel Xeon).", "rev-vdW-DF2 search for a saddle and its ends in our DFT code, with the learned potential PET-MAD choosing the steps (129 atoms): 2,885 s on 16 vCPUs (Intel Xeon).", "r²SCAN+rVV10 single point on a slab in our DFT code, with a search for lower electronic states, 2 runs (108 to 129 atoms): 217 to 411 s each on 16 vCPUs (AMD EPYC, Intel Xeon).", "optB88-vdW single point on a slab in our DFT code, with a search for lower electronic states (108 atoms): 52 s on 16 vCPUs (AMD EPYC).", "RPBE single point on a slab in our DFT code, with a search for lower electronic states (108 atoms): 77 s on 16 vCPUs (Intel Xeon).", "rev-vdW-DF2 single point on a slab in our DFT code, with a search for lower electronic states (129 atoms): 145 s on 32 vCPUs (AMD EPYC).", "optB88-vdW single point on a slab in our DFT code, with a search for lower electronic states (129 atoms): 187 s on 32 vCPUs (Intel Xeon).", "RPBE single point on a slab in our DFT code, with a search for lower electronic states (129 atoms): 117 s on 32 vCPUs (AMD EPYC).", "rev-vdW-DF2 force constants of an adsorbate by finite differences in our DFT code, 4 runs (129 atoms): 1,358 to 2,798 s each on 16 vCPUs (Intel Xeon)."]}